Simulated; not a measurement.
{"formula": "Cu2In2Se3S", "space_group": "C2", "property": "piezoelectric response", "method": {"name": "r²SCAN, from the Berry phases and stresses of strained cells, the Born charges and the vibrations at Γ, at 0 K", "program": "dft", "known_error": "In our tests of r²SCAN on three crystals like wurtzite, d₃₃ was 2 to 20% from the measured one, and a soft crystal's coefficients, or those whose electrons' and atoms' parts largely cancel, can be much further off."}, "notes": ["The coefficients are the independent ones of one domain, in Voigt's notation, with x along a and y in the plane of a and b. e is for a held strain, and d for a free crystal.", "The remaining notes are on the crystal's structure and ground state.", "r²SCAN puts Cu's and Ag's filled d levels too high, so such a compound's gap is typically 0.6 to 1.1 eV too narrow, and can close."], "caution": "Some of these results are doubtful; see the notes after them.", "structure": {"cell": {"a": 12.878, "b": 5.727, "c": 5.736, "beta": 116.42}, "sites": [["Cu", "4c", 0.118, 0, 0.8516], ["In", "4c", 0.1237, 0.4808, 0.3776], ["Se", "2a", 0, 0.7674, 0], ["Se", "4c", 0.2502, 0.2362, 0.2175], ["S", "2b", 0, 0.215, 0.5]], "relaxed_in": "r²SCAN", "starting_structure": "a calculated one, made by putting other elements into a structure from the Materials Project or the Crystallography Open Database and relaxing it with the learned potential PET-OMat"}, "values": {"largest_longitudinal_e_C_per_m2": null, "largest_longitudinal_d_pC_per_N": null, "largest_shear_d_pC_per_N": null, "size_of_hydrostatic_d_pC_per_N": null, "largest_longitudinal_g_mV_m_per_N": null, "largest_thickness_coupling_k2_percent": null, "largest_shear_thickness_coupling_k2_percent": null, "largest_clamped_film_e31f_C_per_m2": null, "largest_harvesting_figure_GPa": null, "e_C_per_m2": null, "d_pC_per_N": null}, "ground_state": {"method": "r²SCAN", "program": "dft", "energy_above_hull_meV_per_atom": 2, "magnetic_order": "none"}, "notes_on_the_results": {"notes": ["The numbers that follow are only as calculated, and are too unsure to count as results. In r²SCAN the least direct gap is only 0.15 eV, which is too small for us to rely on the response to a field.", "Piezoelectric stress coefficients, with x along a and y in the plane of a and b: e₁₄ = 0.09, e₁₆ = −0.12, e₂₁ = 0.01, e₂₂ = 0.05, e₂₃ = 0.16, e₂₅ = 0.05, e₃₄ = 0.12 and e₃₆ = 0.05 C/m². Strain coefficients, for a free crystal, as calculated but too unsure to count: d₁₄ = 2.8, d₁₆ = −3.3, d₂₁ = −0.5, d₂₂ = −0.3, d₂₃ = 1.9, d₂₅ = 1.3, d₃₄ = 3.6 and d₃₆ = 1.5 pC/N.", "Elastic constants, with the atoms free and no field: C₁₁ = 95.3, C₁₂ = 54.5, C₁₃ = 42.2, C₂₂ = 82.7, C₂₃ = 54.7, C₃₃ = 97.6, C₄₄ = 33.7, C₅₅ = 21.9, C₆₆ = 35.3, C₁₅ = −9.1, C₂₅ = 0.2, C₃₅ = 10.3 and C₄₆ = 0.2 GPa.", "The longitudinal e is largest in size along (x, y, z) = (0.22, 0.61, 0.76), at +0.19 C/m². Of that, −0.72 comes from the electrons with the atoms held, and +0.91 from the atoms' shifts.", "A plate's most nearly longitudinal thickness vibration has a coupling k² of up to 0.2%, with the plate's normal along (x, y, z) = (0.20, 0.64, 0.74). Along it, the static permittivity with the cell held is 14.8, and the stiffness against stretching is 110 GPa. A shear thickness vibration's k² is up to 0.4%, with the normal along (x, y, z) = (0.26, 0.00, 0.96). Its motion is along (x, y, z) = (0.00, 1.00, 0.00), with an e of 0.14 C/m² in size and a stiffness at zero field of 33.9 GPa. The static permittivity along that normal is 15.0.", "In a film that its substrate holds in the plane, the transverse coefficient e₃₁,f, which is the charge on its faces for a stretch in the plane, is up to 0.16 C/m² in size, with the film's normal along (x, y, z) = (0.87, 0.06, 0.48). With that normal, e₃₁,f is +0.16 C/m² for a stretch along (x, y, z) = (−0.38, 0.70, 0.60), against −0.16 for one across that. Of the +0.16, −0.70 comes from the electrons with the atoms held, and +0.86 from the atoms' shifts. The harvesting figure e₃₁,f²/ε is up to 0.2 GPa, with the normal along (x, y, z) = (−0.76, 0.62, 0.21), where the film's relative permittivity is 14.9.", "In size, the largest longitudinal d is 2.4 pC/N, along (x, y, z) = (0.22, 0.57, 0.80). The largest voltage coefficient g of a plate with electrodes on its faces, which is d over the free crystal's permittivity, both along its normal, is 17.9 mV m/N, along (x, y, z) = (0.21, 0.57, 0.79). The largest shear coefficient of any cut is 4.7 pC/N in size, with the field along (x, y, z) = (0.87, 0.00, 0.49), and the shear in the plane normal to the field. The hydrostatic coefficient, which is the polarisation that an equal pressure on all sides gives, is 1.1 pC/N in size. For a field along the polar axis, in whichever sense gives the larger result, the least of the three principal strain coefficients is −0.7 pC/N. That is no further from zero than its error of 0.8 pC/N, so its sign isn't settled.", "The electrons' and the atoms' parts largely cancel, so e and the figures that follow from it are rough."]}, "run_times": {"this_property": ["r²SCAN DFPT Γ-point phonons, permittivity and Born charges with their ground state (8 atoms, 200 k-points, 10×10×10 k-mesh for the density and further k-points of its own for the field's response): 4.2 min on 16 vCPUs (AMD EPYC).", "r²SCAN single point with Berry-phase polarisation, 9 runs (8 atoms, 8×8×8 k-mesh): 43 to 92 s each on 16 vCPUs (AMD EPYC), summing to 9.8 min.", "Together these used 3.7 vCPU-hours."]}}